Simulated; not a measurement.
{"formula": "YAsTe", "space_group": "Pnma", "property": "electronic permittivity and Born charges", "method": {"name": "HSE06 perturbation theory, with the ions held, on the structure from r²SCAN+rVV10", "program": "dft", "known_error": "In our tests of HSE06 on 19 crystals without moments, the electronic permittivity was typically 2% from the measured one, and at worst 35% too low."}, "notes": ["The structure's stability wasn't tested in HSE06.", "The values leave out spin–orbit coupling."], "caution": "Some of these results are doubtful; see the notes after them.", "values": {"electronic_permittivity": null, "refractive_index": null, "principal_refractive_indices": null, "birefringence": null, "reflectance_below_the_gap": null, "electronic_polarisability_Å3_per_formula_unit": null, "electronic_permittivity_tensor": null, "born_charges_e": null}, "structure": {"cell": {"a": 7.527, "b": 4.043, "c": 9.901}, "sites": [["Y", "4c", 0.2308, 0.25, 0.1587], ["As", "4c", 0.096, 0.25, 0.4607], ["Te", "4c", 0.085, 0.25, 0.8516]], "relaxed_in": "r²SCAN+rVV10", "starting_structure": "a calculated one, made by putting other elements into a structure from the Materials Project or the Crystallography Open Database and relaxing it with the learned potential PET-OMat"}, "ground_state": {"method": "r²SCAN+rVV10", "program": "dft", "energy_above_hull_meV_per_atom": 0, "magnetic_order": "none"}, "notes_on_the_results": {"notes": ["The numbers that follow are only as calculated, and are too unsure to count as results. The response to a field didn't converge with the k-points of our usual mesh, and no finer one was run.", "Electronic permittivity ε∞, with the ions held: 15.83 along a, 17.57 along b and 12.82 along c, with a mean of 15.40. Well below the gap and above the vibrations, the mean gives a refractive index of 3.925, and the birefringence is 0.611.", "Born charges in e, as means over directions: Y +3.53 (principal values +3.09, +3.32 and +4.17), As −0.64 (principal values −1.99, −0.02 and +0.09), Te −2.89 (principal values −3.40, −3.30 and −1.96).", "Where the gap without exact exchange is narrow or closed, as it is here, HSE06's electronic permittivity can be far off.", "The remaining notes are on the crystal's structure and ground state.", "In r²SCAN+rVV10, a gap as narrow as this crystal's is often half the real one, or less."]}, "run_times": {"this_property": ["HSE06 single point (12 atoms, 36 k-points): 13 s on 16 vCPUs (AMD EPYC).", "HSE06 DFPT permittivity and Born charges with their ground state (12 atoms, 36 k-points): 26 min on 32 vCPUs (Intel Xeon).", "Together these used 14 vCPU-hours."]}}